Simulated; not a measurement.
{"formula": "BaCuBi", "space_group": "P6_3/mmc", "property": "electron–phonon coupling and superconductivity", "method": {"name": "An attempt at harmonic phonons and their coupling to the electrons by linear response in r²SCAN, without spin–orbit coupling, and then at the isotropic Eliashberg equations, with an assumed μ* of 0.13, the conventional value (arXiv:cond-mat/9604124), which we take at the phonons' root mean square energy", "program": "dft"}, "notes": ["Spin–orbit coupling is left out, which may matter with Bi.", "The second relaxation and the linear response have no dispersion forces."], "caution": "Some of these results are doubtful; see the notes after them.", "structure": {"cell": {"a": 4.691, "c": 9.524}, "sites": [["Ba", "2a", 0, 0, 0], ["Cu", "2c", "1/3", "2/3", 0.25], ["Bi", "2d", "1/3", "2/3", 0.75]], "relaxed_in": "r²SCAN+rVV10", "starting_structure": "a measured one from the Crystallography Open Database"}, "values": {"electron_phonon_coupling_lambda": null, "superconducting_temperature_K": null}, "ground_state": {"method": "r²SCAN+rVV10", "program": "dft", "energy_above_hull_meV_per_atom": 62, "magnetic_order": "none"}, "notes_on_the_results": {"notes": ["No value is given. It is a semimetal or a poor metal, with a plasma energy of 0.3 eV in r²SCAN, whose few carriers depend too much on the functional and the mesh.", "The run's numbers follow all the same. They may be far off.", "The DFT code relaxed the crystal again in r²SCAN, where its volume is 2.1% larger. Linear response gave its harmonic phonons and their coupling to the electrons, on a mesh that stands for a supercell 14 Å wide. The electrons' smearing of 0.4 eV, with which the phonons were calculated, can hide a weak charge-density wave. For the sums over the Fermi surface, the phonons and their coupling were interpolated onto a much denser mesh.", "Coupling: λ = 0.03, with 0.03 states per eV per atom at r²SCAN's Fermi level. The phonons that couple have a logarithmic mean of 7.3 meV and a root mean square of 9.6 meV, so λ⟨ω²⟩ = 2 meV². That product goes inversely as the mass of the atoms that move, so it weighs light atoms most, and compares the strength of scattering only between crystals of like masses. The highest phonon is 18.1 meV.", "Phonons under 8.8 meV give half of λ. By wavevector, the 1% of the zone that couples most strongly gives half. The three lowest of the 18 branches give 30%. By the atoms that move, Ba gives 0.01, Cu gives 0.01 and Bi gives 0.01.", "Transition: the isotropic Eliashberg equations give none down to 0.1 K with an assumed repulsion of μ* = 0.13, or even 0.10.", "The coupling makes the electrons 1 + λ = 1.03 times as heavy, and with that their heat capacity over the temperature is γ = 0.20 mJ/(mol K²) per formula unit. The bands alone give a plasma energy of E = 0.3 eV and a Fermi speed of v = 0.20 × 10⁶ m/s, in the mean over directions. With no isotropic transition, no gap, penetration depth or coherence length is given.", "With an eighth of the points on the mesh for the Fermi surface, λ comes out 11% higher. That is usually mostly the coarser mesh's own error, and no error bar. The density of states on the mesh for the Fermi surface is 28% above the converged one, so λ is probably about as much too high. The figure that is given for the states at the Fermi level is the converged one, and not the mesh's. The phonons' own mesh wasn't refined. At q = (0.5, 0, 0) and q = (0.5, 0, 0.5) in the reciprocal axes of the cell that is given, where a distortion would double the primitive cell, the phonons are merely interpolated, so an instability there could be missed.", "The remaining notes are on the crystal's structure and ground state.", "The ground state's bands, in r²SCAN+rVV10, touch or overlap only slightly, and that functional can close a real gap.", "Spin–orbit coupling takes the ground state's density of states at the Fermi level from 0.04 to 0.08 per eV per atom."], "on_the_method": {"known_error": "In our tests on 39 superconductors it gave 0.3 to 5.5 times the measured transition temperature, and typically 1.3 times, on 20 its λ was typically 1.5 times the value inferred from experiment, and a few metals that hardly superconduct, or don't, got transitions of up to 12 K. Those runs had passed the checks that this one failed."}}, "run_times": {"this_property": ["r²SCAN single point, 2 runs (6 atoms): 3 s (75 k-points) and 8 s (605 k-points) on 4 vCPUs (AMD EPYC).", "r²SCAN relaxation (6 atoms, 256 k-points, 4 steps): 7 s on 4 vCPUs (AMD EPYC).", "r²SCAN DFPT electron–phonon coupling with its ground state, Boltzmann resistivity and Eliashberg equations (6 atoms, 144 k-points, 18-point q-mesh, 3,888-point fine k- and q-mesh): 23 min on 16 vCPUs (AMD EPYC).", "Together these used 6.2 vCPU-hours."]}}